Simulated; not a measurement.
{"formula": "Ta8Nb3W2", "space_group": "P-1", "property": "plasma frequency and Fermi velocity", "method": {"name": "r²SCAN", "program": "The DFT code and BoltzTraP2 26.3.1", "known_error": "In our tests on 28 metals, its plasma frequencies missed the measured ones by 13% in the median and were mostly too high, most of all in the magnets Fe and FeSn, at 1.7 and 2.6 times the measured."}, "notes": ["BoltzTraP2 interpolated the bands from 11702 irreducible k-points. The sums over the Fermi surface are at 300 K, without spin–orbit coupling. The plasma frequency is Drude's, unscreened. All electrons are taken to have one mean free path λ, which isn't calculated. Correlations that make electrons heavier are left out."], "caution": "Some of these results are doubtful; see the notes after them.", "structure": {"cell": {"a": 5.439, "b": 5.446, "c": 8.03, "alpha": 104.19, "beta": 89.77, "gamma": 95.6}, "sites": [["Ta", "2i", 0.0698, 0.8527, 0.3137], ["Ta", "2i", 0.165, 0.6825, 0.6128], ["Ta", "2i", 0.3161, 0.3869, 0.2377], ["Ta", "2i", 0.4565, 0.0868, 0.8448], ["Nb", "1a", 0, 0, 0], ["Nb", "2i", 0.2244, 0.5442, 0.9255], ["W", "2i", 0.3868, 0.2241, 0.5369]], "relaxed_in": "r²SCAN", "starting_structure": "a calculated one from the Alexandria database"}, "values": {"plasma_frequency_eV": 5.34, "rms_fermi_velocity_1e5_m_per_s": 4.31, "resistivity_times_mean_free_path_1e-16_ohm_m2": 8.04, "lowest_plasma_frequency_eV": 5.05, "highest_plasma_frequency_eV": 5.71, "resistivity_times_mean_free_path_along_best_axis_1e-16_ohm_m2": 6.99, "resistivity_times_mean_free_path_along_worst_axis_1e-16_ohm_m2": 8.98}, "ground_state": {"method": "r²SCAN", "program": "dft", "energy_above_hull_meV_per_atom": 5, "magnetic_order": "none"}, "notes_on_the_results": {"notes": ["The plasma frequency is 5.71 eV at 14° from [01−1], 5.22 at 15° from [1−1−1] and 5.05 at 18° from the normal to the bc plane, with a root mean square of 5.34. On their own k-mesh, these sums have 1.03 states per eV and atom at the Fermi level.", "The resistivity times λ is 6.99 × 10⁻¹⁶ Ω m² at 14° from [01−1], 8.41 at 10° from [011] and 8.98 at 5° from the normal to the bc plane, with a harmonic mean of 8.04.", "These figures aren't quite converged: between the two densest k-meshes that were used, the lowest, the middle and the highest plasma frequency differ by 0.18, 0.17 and 0.22 eV, and their root mean square by 4%."]}, "run_times": {"this_property": ["r²SCAN single point with band energies, 23 runs (13 atoms, 196 k-points): from 24 s (bands at 190 k-points) to 65 s (bands at 1,013 k-points) on 16 vCPUs, summing to 16 min.", "BoltzTraP2, band interpolation and Boltzmann transport, 3 runs (13 atoms): from 4 s (12 bands, 190 irreducible k-points) to 13 s (13 bands, 1,327 irreducible k-points) on 4 vCPUs (AMD EPYC), summing to 23 s.", "BoltzTraP2, band interpolation and Boltzmann transport, 2 runs (13 atoms, 13 bands): 40 s (4,051 irreducible k-points) and 9.2 min (11,702 irreducible k-points) on 32 vCPUs (AMD EPYC).", "Together these used 9.7 vCPU-hours."]}}